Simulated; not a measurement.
{"formula": "V2Cr2Al", "space_group": "R-3m", "property": "magnetic moments under pressure", "method": {"name": "r²SCAN, from cells of slightly less and more volume with the shape and atoms relaxed, at 0 K", "program": "dft", "known_error": "In our tests of r²SCAN on three strongly magnetic metals, the net moment's fall with pressure was within 12% of the measured one in two of them, but three times too small in YFe₂, and in 29 crystals whose d ln m/d ln V was 1 or more, another meta-GGA found no magnetic order in half, and typically differed by a factor of two in the rest."}, "notes": ["r²SCAN can give V, Cr or Mn moments that are too large, or that the real metal lacks, and may then make it far too soft. In one test, on ten metals in which a third or more of the atoms were of those elements and had at least 1 μB, three bulk moduli were 24 to 43% below the measured ones, and the rest within 18%.", "The remaining notes are on the crystal's structure and ground state.", "r²SCAN puts the magnetic metals Cr, Fe and Co too low in energy beside many of their compounds, so one that has been made can seem unstable, most of all where that element is among its competing phases.", "r²SCAN can give a metal moments that are too large, or that the real one lacks, and can choose the wrong order."], "structure": {"cell": {"a": 4.239, "c": 13}, "sites": [["V", "6c", 0, 0, 0.2092], ["Cr", "6c", 0, 0, 0.4076], ["Al", "3a", 0, 0, 0]], "relaxed_in": "r²SCAN", "starting_structure": "a calculated one from the Alexandria database"}, "values": {"log_moment_slope_with_log_volume": 3.42, "hydrostatic_bulk_modulus_GPa": 97.9}, "ground_state": {"method": "r²SCAN", "program": "dft", "energy_above_hull_meV_per_atom": 82, "magnetic_order": "antiferromagnetic"}, "notes_on_the_results": {"notes": ["With 2% less and more volume (steps of 0.02 in ln V), and the shape and atoms relaxed, in the same magnetic order, the pressure changes by +2.03 and −1.89 GPa, which is a bulk modulus of 97.9 GPa. Each 1% of volume changes a by 0.32% and c by 0.36%.", "The integral of the spin density's size, which is 1.54 μB per atom, changes by −7.23% when squeezed and by +6.46% when stretched, so d ln m/d ln V is 3.42."]}, "run_times": {"this_property": ["r²SCAN relaxation in a fixed cell, 5 runs (10 atoms, 722 k-points, spin-polarised): from 11 s to 18 s (both of those: 4 steps) on 16 vCPUs (AMD EPYC), summing to 68 s."]}}